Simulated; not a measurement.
{"formula": "Sc3Pd2Al4", "space_group": "C2/m", "property": "optical response and colour of a metal", "method": {"name": "r²SCAN", "program": "dft", "known_error": "In our tests on 21 metals, its reflectance near 633 nm missed the measured one by 4 percentage points in the median, but by 19 to 28 in copper, TiN and AuAl₂, and in an earlier test by 38 in VN."}, "notes": ["The spectrum is that of independent particles, without local fields or spin–orbit coupling. The free electrons' damping isn't calculated, but taken as 0.1 eV. The transitions between bands are smeared by 0.1 eV, and their lifetimes, which would smooth peaks and dips, are left out.", "A reflectance is a flat surface's at normal incidence, and the colour is that of its mirror reflection in daylight. They and ε are means over polarisations. The film is free-standing and has that mean ε, and the sunlight is AM1.5G. The sphere is far smaller than the wavelength, and a value for a range is a mean over photon energy.", "The lowest plasmon is taken as the first energy at which ε₁ rises through zero with an ε₂ under 2, or under 5 if that zero is sharp. The strongest peak of energy loss can lie far higher. Over 8 eV ε₁ often grazes zero, so the plasmon can be many eV wide, and another zero could have counted. Its energy hasn't been tested against measurement."], "values": {"unscreened_plasma_energy_of_free_electrons_eV": 2.99, "least_unscreened_plasma_energy_over_polarisations_eV": 2.63, "polarisation_of_plasmon_and_onset": "in the direction in which the crystal conducts best", "lowest_plasmon_eV": 14.52, "interband_onset_eV": null, "reflectance_percent": {"450 nm": 42, "550 nm": 51, "633 nm": 57, "650 nm": 58}, "permittivity_at_633_nm": {"ε1": -5.4, "ε2": 15}, "interband_ε2": {"0.5 eV": 53, "0.75 eV": 52, "1 eV": 47, "1.25 eV": 29, "1.5 eV": 24, "2 eV": 14, "3 eV": 9.1, "5 eV": 10}, "plasmonic_quality_−ε1/ε2_at_633_nm": 0.36, "colour_CIELAB": {"L*": 77, "a*": 2, "b*": 10, "C*": 10}, "sunlight_absorbed_by_an_opaque_piece_percent": 43, "daylight_through_a_10_nm_film_percent": 35, "width_of_hyperbolic_range_eV": 0.0, "absorption_of_a_small_sphere_in_water_um2_per_um3": {"400 to 700 nm": 21, "700 to 1350 nm": 5.3}, "mean_interband_ε2_from_800_to_2500_nm": 40}, "structure": {"cell": {"a": 9.815, "b": 4.453, "c": 8.347, "beta": 119.02}, "sites": [["Sc", "2a", 0, 0, 0], ["Sc", "4i", 0.3424, 0, 0.3252], ["Pd", "4i", 0.3889, 0, 0.7229], ["Al", "4i", 0.0907, 0, 0.4166], ["Al", "4i", 0.3022, 0, 0.9616]], "relaxed_in": "r²SCAN", "starting_structure": "a calculated one from the Alexandria database"}, "ground_state": {"method": "r²SCAN", "program": "dft", "energy_above_hull_meV_per_atom": 69, "magnetic_order": "none"}, "notes_on_the_results": {"notes": ["The free electrons' plasma energy is 2.99 eV (3.4 at 55° from c, 2.9 along b and 2.6 at 26° from a). The plasmon is given for light polarised in the direction in which the crystal conducts best. That polarisation's ε₁ first rises through zero at 0.50 eV, but with an ε₂ of 63 that is too damped to count as a plasmon. The lowest zero that is sharp, or has little loss, is the plasmon at 14.52 eV.", "Up to 8 eV, the mean ε₂ of the transitions between bands has a local peak of 12 at 4.6 eV. For light polarised in the direction in which the crystal conducts best, the ε₂ of the transitions between bands is already over 1 at 0.3 eV, the lowest energy that is looked at, so no onset is given. A clear window, in which it stays under 1 just above the plasmon, is looked for only where the plasmon lies under 5 eV.", "At 633 nm, by axis, ε is −10 + 17i at 42° from a, −4.0 + 15i along b and −1.9 + 13i at 13° from c. Depending on the polarisation, the reflectance runs from 50 to 65%, a contrast of 15 points.", "The absorption of a small sphere of it in water has no strong, clear peak between 0.5 and 5 eV, but rises to 51 μm² per μm³ by 5 eV. The sphere's plasmon needs ε₁ near −3.5 and a small ε₂.", "From 2.11 eV to 3.43 eV, ε₁ is negative for one polarisation and positive for another, and that is the widest of several such stretches. But to count as hyperbolic it has to be larger in size than ε₂ in both, and no such range is 0.05 eV wide. Within that stretch it comes nearest at 2.85 eV, where ε is −2.5 + 7.6i at 48° from a and 3.2 + 9.9i at 19° from c."]}, "run_times": {"this_property": ["r²SCAN single point with independent-particle optics (9 atoms, 400 k-points, 200-point k-mesh for the optics, 115 bands, k·p interpolation between the k-points): 94 s on 4 vCPUs (AMD EPYC)."]}}